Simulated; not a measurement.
{"formula": "Cs3Sb2I9", "space_group": "P-3m1", "property": "relaxed structure and ground state", "method": {"name": "AM05", "program": "VASP 6.6.1", "in_general": "The crystal is relaxed with density functional theory in VASP, a plane-wave PAW code, using AM05, a GGA functional, with spin. DFT starts from a learned potential's guess (PET-MAD or PET-OMat) where that lies near the starting structure, and from the starting structure too where the guess goes far. A few collinear magnetic orders are tried wherever a moment survives, and the relaxation keeps the starting symmetry unless such an order lowers it. All this is at 0 K, for perfectly ordered crystals, without zero-point energy, spin–orbit coupling, a Hubbard U or long-range dispersion forces. VASP gives the energies, forces and stresses, and our own optimiser moves the atoms and the cell, with the stress corrected for the finite cutoff.", "caveats": ["Spin–orbit coupling, which is left out, may narrow this gap. In our tests on 207 iodides, pooled over methods from PBE and r²SCAN to hybrids and G₀W₀, it took 0.2 eV off the gap in the median, and up to 0.5."]}, "structure": {"cell": {"a": 8.578, "c": 10.532}, "sites": [["Cs", "1a", 0, 0, 0], ["Cs", "2d", "1/3", "2/3", 0.3262], ["Sb", "2d", "1/3", "2/3", 0.8167], ["I", "3e", 0.5, 0, 0], ["I", "6i", 0.1705, 0.8295, 0.6672]], "relaxed_in": "AM05", "starting_structure": "a measured one from the Crystallography Open Database", "before_relaxation": {"space_group": "P-3m1", "cell": {"a": 8.435, "c": 10.39}, "sites": [["Cs", "1a", 0, 0, 0], ["Cs", "2d", "1/3", "2/3", 0.3257], ["Sb", "2d", "1/3", "2/3", 0.8096], ["I", "3e", 0.5, 0, 0], ["I", "6i", 0.1677, 0.8323, 0.6608]]}}, "values": {"volume_Å3_per_atom": 47.94, "density_g_per_cm3": 4.41, "formation_energy_eV_per_atom": -0.886, "band_gap_eV": 1.53, "least_direct_gap_eV": 1.54, "magnetic_order": "none"}, "measured": ["Measured at an unlisted temperature: a = 8.435 Å and c = 10.390 Å (Zhurnal Strukturnoi Khimii 40, 705, 1999; COD 1520793). The relaxed volume is 4.8% larger. In the measured cell, the relaxed fractional coordinates put every atom within 0.08 Å of its measured place."], "notes_on_the_results": {"notes": ["Relaxed Cs₃Sb₂I₉: space group P-3m1, 14 atoms in the primitive cell, 47.94 Å³ per atom, 4.41 g/cm³", "Neighbours: Cs1 has 12 I (6 at 4.29 and 6 at 4.32 Å) [CsI₁₂ cuboctahedron]. Cs2 has 12 I (3 at 4.23, 6 at 4.29 and 3 at 4.33 Å) [CsI₁₂ cuboctahedron]. Sb has 6 I (3 at 2.89 and 3 at 3.14 Å) [SbI₆ octahedron, angles 86 to 93°]. I1 has 2 Sb at 3.14 Å (180° apart) and 4 Cs (2 at 4.23 and 2 at 4.29 Å). I2 has 1 Sb at 2.89 Å and 4 Cs (2 at 4.29, 1 at 4.32 and 1 at 4.33 Å).", "Formation energy: −0.886 eV per atom, from bcc Cs (space group Im-3m), rhombohedral Sb (space group R-3m) and solid I₂ (space group Cmce).", "Magnetism: no moments survive from a start with parallel spins.", "Band gap (AM05): 1.53 eV, indirect, from a point near k = (0.13, 0, 0) to Γ. At their nearest, the two edges' k-points lie 0.11 Å⁻¹ apart. The least direct gap is 1.54 eV, at Γ. Spin–orbit coupling, which is left out, may narrow this gap. In our tests on 207 iodides, pooled over methods from PBE and r²SCAN to hybrids and G₀W₀, it took 0.2 eV off the gap in the median, and up to 0.5. Here k is in the reciprocal axes of the conventional cell."]}, "run_times": {"this_calculation": ["VASP, AM05 single point (14 atoms, 9 k-points, spin-polarised, light settings): 44 s on 16 vCPUs (Intel Xeon).", "The learned potential PET-OMat, finite-difference Hessian to precondition DFT's relaxation, 2 runs (14 atoms): 8 to 9 s each on 4 vCPUs (AMD EPYC).", "VASP, AM05 relaxation, 2 runs (14 atoms): 5.2 min (9 k-points, 5 steps) and 6.9 min (36 k-points, 3 steps) on 16 vCPUs (AMD EPYC).", "VASP, AM05 single point with band energies (14 atoms, 18 k-points, bands at 58 k-points): 4.4 min on 16 vCPUs (AMD EPYC).", "Together these used 4.6 vCPU-hours."]}}